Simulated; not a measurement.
{"formula": "CaYCo4", "space_group": "F-43m", "property": "orbital make-up of the electronic states", "method": {"name": "r²SCAN, with Löwdin's projections of the states", "program": "our DFT code", "known_error": "In our tests on 61 crystals, our DFT code and VASP agreed within 0.05 eV on a centre and 1 point on a share nine times in ten, but another choice of orbitals often changes a share by 10 to 60% of itself, and typically moves a centre by 0.1 eV, or by 0.3 for an early metal's d and 0.7 for a metal's p."}, "notes": ["Our DFT code projects the states on free atoms' orbitals, made orthogonal by Löwdin's method, and our own script averages over energy, so counts and shares are approximate.", "A shell's centre is the mean energy of the middle 80% of its filled states, over all its element's atoms, and its marks are the means around their 10% and 90% points. Its count includes its share of the bonds, so a formally empty shell has one too.", "Energies are from the Fermi level, and states are counted down to −12 eV, or −17 for Y 4d. A shell may have gaps between its marks, so its centre is a mean and needn't be a level. Weight in a distant band can pull a mark far out, and the centre too.", "Densities of states are of both spins, and are converged to about 5%, except beside narrow peaks and in dips. Those at the Fermi level are averaged over about 0.1 eV, so beside a steep edge they take in its tail.", "The rest of the states lies in shells that aren't named, such as most elements' outer s, or in no orbital, as between the atoms. Most metals' empty p shells aren't projected on, so their neighbours' counts and shares take in part of that weight.", "The empty d shell of Ca is projected on for the shares, and not for the counts.", "The d shells of Ca and Y are wide enough to take in part of the neighbours' states, so their weight in the filled states and at the Fermi level can be too high.", "The remaining notes are on the crystal's structure and ground state.", "r²SCAN puts the magnetic metals Cr, Fe and Co too low in energy beside many of their compounds, so one that has been made can seem unstable, most of all where that element is among its competing phases.", "r²SCAN can give a metal moments that are too large, or that the real one lacks, and can choose the wrong order."], "values": {"filled_shells": {"Y 4d": {"electrons_per_atom": 2.5, "centre_eV": -2.32, "lower_mark_eV": -4.5, "upper_mark_eV": -0.6}, "Co 3d": {"electrons_per_atom": 7.8, "centre_eV": -2.39, "lower_mark_eV": -3.8, "upper_mark_eV": -0.9}}, "states_at_the_fermi_level_per_eV_per_atom": 1.23, "mean_states_per_eV_per_atom_in_ranges_from_the_fermi_level": {"−1.5 to 0 eV": 1.05, "−0.3 to 0 eV": 0.76, "0 to 0.3 eV": 1.11, "0 to 1.5 eV": 0.97}, "shares_at_the_fermi_level_percent": {"Co 3d": 86, "Y 4d": 4, "Ca 3d": 3, "the rest": 6}, "states_at_the_fermi_level_per_eV_per_atom_of_its_element": {"Ca 3d": 0.21, "Y 4d": 0.32, "Co 3d": 1.59}}, "structure": {"cell": {"a": 7.189}, "sites": [["Ca", "4a", 0, 0, 0], ["Y", "4c", 0.25, 0.25, 0.25], ["Co", "16e", 0.6243, 0.6243, 0.6243]], "relaxed_in": "r²SCAN", "starting_structure": "a calculated one from the Alexandria database"}, "ground_state": {"method": "r²SCAN", "program": "our DFT code", "energy_above_hull_meV_per_atom": 141, "magnetic_order": "ferromagnetic"}, "notes_on_the_results": {"notes": ["Within 1.5 eV of the Fermi level the density of states, per eV and atom and averaged over about 0.1 eV, is highest (1.74) at the lower end of that range. Within 1.5 eV of the Fermi level it is lowest (0.46) at +0.40 eV.", "The remaining notes are on the crystal's structure and ground state.", "The search of magnetic orders also led to another form, with space group R3m and 15.53 Å³ per atom, which is 4 meV per atom lower."]}, "run_times": {"this_property": ["Our DFT code, r²SCAN single point with density of states, 2 runs (6 atoms, 9×9×9 k-mesh, 16×16×16 k-mesh for the density of states, spin-polarised): 89 to 92 s each on 4 vCPUs (Intel Xeon).", "Of these, the runs added for the analysis of the shells (methods run: r²SCAN) used 6.1 vCPU-minutes.", "Of these, the runs added for the analysis of the Fermi level (methods run: r²SCAN) used 5.9 vCPU-minutes.", "A calculation may also rest on runs that weren't added for it."]}}